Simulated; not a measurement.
{"formula": "Sc8CN3", "space_group": "R-3m", "property": "phonon-limited electrical resistivity", "method": {"name": "Harmonic phonons and their coupling to the electrons by linear response in r²SCAN, without spin–orbit coupling, and then the Boltzmann equation, whose result our own script scales to the converged plasma energy", "program": "dft", "known_error": "In our tests it gave 0.35 to 1.6 times the measured resistivities of 37 compounds, and typically 0.85 times."}, "notes": ["The mesh of phonons stands for a supercell 11 Å wide. The electrons' smearing of 0.4 eV, with which the phonons were calculated, can hide a weak charge-density wave. For the sums over the Fermi surface, the phonons and their coupling were interpolated onto a much denser mesh.", "The resistivity that is given without an axis is the inverse of the conductivity's mean over directions, the mean free path is a mean too, and the plasma energy a root mean square.", "The wire is a square one along the best of three directions at right angles, whose walls scatter every electron diffusely. Wires in other directions may differ: in our two tests on cubic metals, they gave up to 7% more in NiAl, and about twice as much in ReO₃.", "In our tests on 20 superconductors, λ in r²SCAN was typically 1.5 times the value inferred from experiment."], "caution": "Some of these results are doubtful; see the notes after them.", "structure": {"cell": {"a": 6.489, "c": 16.127}, "sites": [["Sc", "6c", 0, 0, 0.2579], ["Sc", "18h", 0.1657, 0.8343, 0.5906], ["C", "3a", 0, 0, 0], ["N", "9e", 0.5, 0, 0]], "relaxed_in": "r²SCAN", "starting_structure": "a calculated one from the Alexandria database"}, "values": {"resistivity_300K_microohm_cm": 26, "resistivity_by_axis_300K_microohm_cm": {"a": 20, "c": 87}, "resistivity_rise_300K_percent_per_K": 0.45, "resistivity_77K_microohm_cm": 1.6, "resistivity_of_8nm_wire_along_best_of_three_axes_300K_microohm_cm": 31, "current_weighted_mean_free_path_300K_nm": 6.2, "drude_lifetime_300K_fs": 17, "electronic_thermal_conductivity_by_wiedemann_franz_300K_W_per_m_K": 28, "plasma_energy_eV": 3.3, "plasma_energy_by_axis_eV": {"a": 3.9, "c": 1.8}, "root_mean_square_fermi_speed_1e6_m_per_s": 0.35, "states_of_both_spins_at_fermi_level_per_eV_per_atom": 0.57, "electron_phonon_coupling_lambda": 0.27, "transport_electron_phonon_coupling": 0.29, "phonon_energy_below_which_half_of_the_transport_coupling_lies_meV": 34, "phonon_energy_below_which_half_of_the_resistivity_at_77K_lies_meV": 26}, "ground_state": {"method": "r²SCAN", "program": "dft", "energy_above_hull_meV_per_atom": 25, "magnetic_order": "none"}, "notes_on_the_results": {"notes": ["In μΩ cm, the resistivity is 1207 times the transport coupling, λ_tr, over the square of the plasma energy in eV, times 0.83 for how fully 300 K excites the phonons, and times 0.98 for the rest: the current favours the states that scatter least, and the bands change within kT of the Fermi level. The rise with temperature and the value at 77 K are by Ziman's formula, which at 77 K lay 10 to 80% above the full Boltzmann equation in our tests.", "The mean free path isn't scaled to the converged plasma energy, and its convergence with the mesh for the Fermi surface wasn't checked. With an eighth of the points on the mesh for the Fermi surface, the resistivity comes out 2% lower, and the wire's differs by 1%. The full mesh's density of states is within 3% of the converged one. The phonons' own mesh wasn't refined. The phonons were calculated directly at none of the wavevectors that would double the primitive cell, so an instability there could be missed."]}, "run_times": {"this_property": ["r²SCAN single point (12 atoms, 4×4×4 k-mesh): 4 s on 4 vCPUs (AMD EPYC 9R45).", "r²SCAN single point (12 atoms, 448 k-points): 2 s on one H100 GPU.", "r²SCAN relaxation (12 atoms, 6×6×6 k-mesh, 2 steps): 16 s on 4 vCPUs (Intel Xeon Platinum 8175M).", "r²SCAN DFPT electron–phonon coupling with its ground state, Boltzmann resistivity and Eliashberg equations (12 atoms, 243 k-points, 9-point q-mesh, 4,608-point fine k- and q-mesh): 1.9 h on 60 vCPUs (Intel Xeon).", "Together these used 116 vCPU-hours and 2 s of an H100."]}}